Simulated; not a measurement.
{"formula": "LiBr", "space_group": "Fm-3m", "property": "the optical frequencies, with the atoms that move in each", "method": {"name": "lattice dynamics at Γ, starting from the crystal as relaxed in r²SCAN+D3", "program": "our DFT code", "run_in": "r²SCAN+D3", "as_run": ["Our DFT code calculated the vibrations at Γ by perturbation theory in r²SCAN+D3, for the relaxed crystal."], "in_general": "The harmonic frequencies at the zone centre of the primitive cell are calculated in the ground state's own method and magnetic order, for a metal or an insulator. They leave out the longitudinal shift, anharmonicity and the rest of the zone, so they can't show that a crystal is stable. Against 15 or more crystals' measurements, r²SCAN's and HSE06's highest frequency was typically 2 or 3% off, more if soft. Our DFT code gives the force constants, or VASP the forces on displaced atoms, from which our own scripts take them. The scripts impose the crystal's symmetry and the acoustic sum rule, and find the modes."}, "notes": ["Our DFT code calculated the vibrations at Γ by perturbation theory in r²SCAN+D3, for the relaxed crystal."], "structure": {"cell": {"a": 5.421}, "sites": [["Li", "4a", 0, 0, 0], ["Br", "4b", 0.5, 0.5, 0.5]], "relaxed_in": "r²SCAN+D3", "starting_structure": "a measured one from the Crystallography Open Database"}, "values": {"lowest_optical_vibration_at_Γ_in_cm⁻¹": 178, "highest_vibration_at_Γ_without_the_longitudinal_shift_in_cm⁻¹": 178}, "notes_on_the_results": {"notes": ["Optical vibrations at Γ in cm⁻¹: 178 (×3). Its kinetic energy is 92% Li. In a polar crystal these are the transverse frequencies.", "Each element's frequency in cm⁻¹, if one of its atoms moved in every primitive cell, all in step, with the other atoms held, as a root mean square over sites and directions: Li 171 and Br 50. That leaves out the forces between an atom and its own copies, the nearest 3.8 Å away, so an atom that moved alone could be far faster. The root mean square of all the frequencies at Γ, with the three acoustic ones as zero, is 126 cm⁻¹."]}, "run_times": {"this_calculation": ["Our DFT code, r²SCAN+D3 DFPT Γ-point phonons with their ground state (2 atoms, 6×6×6 k-mesh): 3 s on 4 vCPUs (Intel Xeon)."]}}